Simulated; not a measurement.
{"material": "an amorphous solid of 70.0% TeO₂, 30.0% B₂O₃ by moles", "nominal_atomic_percent": {"B": 16.67, "O": 63.89, "Te": 19.44}, "how_its_cells_were_made": "The learned potential PET-MAD-S 1.6 cooled 6 melts of about 98 atoms (starting temperature 3000 to 4000 K) at 81 to 110 K/ps, with its pressure corrected to DFT's, to 45% of their starting temperature, and then to 300 K in a few ps. VASP, in r²SCAN+rVV10 without spin, then relaxed each glass's atoms and volume at 0 K. Springs kept the hot anions from pairing. So fast a quench leaves more disorder than a real glass has, and the composition may really crystallise or unmix.", "cell": "Number 6 of 6. One cell's values scatter about the glass's.", "atoms_in_the_cell": {"B": 16, "O": 62, "Te": 19}, "structure": {"method": "A learned potential's quench, last relaxed in r²SCAN+rVV10 by our DFT code.", "cubic_cell_side_angstrom": 10.963, "positions_angstrom": {"B": [[9.45, 10.0, 6.69], [4.39, 6.45, 9.95], [9.33, 3.46, 8.54], [2.72, 5.53, 3.98], [9.45, 9.47, 9.2], [10.75, 8.37, 2.43], [7.3, 6.57, 2.89], [10.01, 0.61, 2.66], [6.11, 7.85, 4.66], [1.21, 1.82, 3.12], [6.65, 7.33, 9.32], [10.06, 10.01, 0.65], [5.62, 6.07, 1.05], [5.31, 2.16, 2.54], [4.06, 0.35, 3.65], [7.14, 7.02, 6.71]], "O": [[10.22, 8.68, 1.24], [1.3, 6.33, 7.79], [10.86, 9.27, 3.47], [3.12, 10.04, 10.41], [5.45, 6.56, 9.1], [6.19, 0.88, 8.52], [10.07, 8.25, 9.16], [7.93, 6.03, 6.15], [4.02, 10.12, 7.56], [2.29, 8.17, 3.85], [5.56, 4.63, 5.81], [7.21, 7.55, 3.92], [9.8, 3.68, 4.61], [6.17, 7.7, 6.04], [0.19, 1.33, 2.34], [7.16, 5.19, 3.38], [0.46, 7.79, 5.83], [3.76, 5.8, 3.17], [2.47, 5.98, 5.25], [8.36, 9.75, 5.81], [9.08, 10.09, 8.03], [0.48, 10.4, 0.21], [3.75, 4.68, 7.55], [9.47, 0.78, 3.9], [9.44, 10.88, 1.64], [3.09, 6.23, 9.6], [4.96, 8.46, 4.21], [1.12, 1.81, 4.48], [9.2, 10.05, 10.41], [1.94, 1.27, 6.95], [7.67, 6.7, 10.23], [4.49, 2.15, 6.84], [6.9, 2.54, 10.54], [5.29, 9.44, 1.52], [6.26, 6.85, 1.91], [5.22, 0.91, 3.22], [4.76, 2.18, 1.19], [4.49, 2.98, 9.49], [5.99, 10.93, 5.77], [3.47, 0.68, 4.84], [6.35, 8.67, 9.87], [10.27, 6.2, 10.95], [10.65, 10.27, 6.2], [7.42, 7.36, 8.02], [5.84, 4.72, 0.82], [8.99, 3.5, 7.2], [6.83, 0.16, 0.26], [0.23, 7.03, 2.59], [4.58, 3.24, 3.25], [3.38, 10.33, 2.97], [8.59, 6.67, 2.16], [1.71, 1.77, 9.85], [1.27, 4.04, 6.85], [0.51, 3.77, 0.39], [6.78, 2.5, 2.48], [2.32, 2.18, 2.4], [10.34, 2.6, 8.88], [8.75, 4.32, 9.45], [1.37, 10.17, 8.51], [8.01, 1.59, 5.73], [4.6, 6.62, 0.34], [1.89, 4.5, 3.47]], "Te": [[10.12, 5.66, 1.8], [6.92, 9.29, 0.67], [3.82, 8.48, 2.67], [7.28, 4.47, 5.15], [9.27, 6.33, 9.27], [7.35, 3.58, 1.06], [7.61, 0.09, 4.62], [0.71, 5.8, 6.0], [2.83, 2.3, 5.6], [2.82, 0.53, 8.59], [1.14, 9.32, 4.98], [1.51, 9.16, 10.16], [5.29, 3.54, 7.82], [5.91, 10.24, 7.54], [0.05, 2.13, 10.66], [5.33, 1.29, 10.48], [9.91, 2.31, 5.8], [3.19, 3.89, 2.1], [2.16, 4.78, 8.61]]}}, "density": {"method": "The volume that VASP's r²SCAN+rVV10 gave after the learned potential's quench.", "known_error": "It was 4% from the measured density (root mean square) in 45 oxide glasses and dense films.", "g_per_cm3": 4.52}, "thermal_conductivity": {"method": "Calculated by the harmonic theory of Allen and Feldman, in r²SCAN+rVV10 without spin, by our plane-wave PAW DFT code. That relaxed the cell's atoms again at its volume, to 0.003 eV/Å, and found its force constants by perturbation theory, at 500 eV and Γ. They were interpolated to 4×4×4 wavevectors, with the long-ranged forces of the Born charges. A mode's diffusivity sums its couplings to the others by the heat flux, and we gave that sum's delta function a Gaussian's standard deviation of 1.3 meV, which is four spacings of the lower half of the modes. The modes have Bose–Einstein statistics, and the structure is frozen at every temperature. Anharmonicity, the long free paths of sound waves, any electrons' heat and a film's interfaces are left out.", "known_error": "It usually reads low, and it failed its check on films. For about 55 bulk oxide glasses at room temperature, it gave a median 0.8 of the measured value, and 0.65 to 1.1 for eight in ten. About a quarter of those were measured as diffusivities, which we multiplied by our own heat capacities. For 19 oxide and nitride films the median was 0.8 too, but that range was 0.5 to 1.6, and it predicted the changes between one laboratory's films no better than assuming none. In–Zn and In–Ga–Zn oxides read 0.45 to 0.75, and no oxide of Hf or Zr could be checked. Other temperatures are nearly unchecked, and the cold values can be much lower still, as Si₃N₄'s was at 100 K.", "at_300_k_w_per_m_k": 0.492, "along_x_y_and_z_at_300_k_w_per_m_k": [0.419, 0.43, 0.626], "by_temperature_w_per_m_k": {"100 K": 0.294, "150 K": 0.372, "200 K": 0.425, "250 K": 0.463, "300 K": 0.492, "400 K": 0.532, "500 K": 0.558, "600 K": 0.576}}, "dielectric_response": {"method": "Perturbation theory in r²SCAN+rVV10 by our DFT code, on a shifted 2×2×2 mesh, with the ions' part from the harmonic modes at Γ. One soft mode can dominate that part in a cell.", "known_error": "These weren't themselves checked against measurements. In 356 oxide cells both constants were a median 2% above those of a method in VASP, whose static constant erred by about 25% against measured oxides. That one was 1.6 to 1.8 times too high for five of nine films with much La or Zr, and only 0.4 to 0.6 of the four highest measured constants, those of Nb₂O₅, SrTa₂O₆, LaLuO₃ and a bismuth borate.", "electronic_dielectric_constant": 3.75, "static_dielectric_constant": 15.6, "mean_born_charges_e": {"B": 2.56, "O": -1.92, "Te": 4.12}}, "run_times": ["r²SCAN+rVV10 relaxation, perturbation theory with a field and Allen–Feldman sums in our DFT code (97 atoms): 560 s on 16 vCPUs (AMD EPYC)."]}